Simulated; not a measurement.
{"formula": "KAlP4O12", "space_group": "C2/m", "property": "orbital make-up of the electronic states", "method": {"name": "r²SCAN, with Löwdin's projections of the states", "program": "our DFT code", "known_error": "In our tests on 61 crystals, our DFT code and VASP agreed within 0.05 eV on a centre and 1 point on a share nine times in ten, but another choice of orbitals often changes a share by 10 to 60% of itself, and typically moves a centre by 0.1 eV, or by 0.3 for an early metal's d and 0.7 for a metal's p."}, "notes": ["Our DFT code projects the states on free atoms' orbitals, made orthogonal by Löwdin's method, and our own script averages over energy, so counts and shares are approximate.", "A shell's centre is the mean energy of the middle 80% of its filled states, over all its element's atoms, and its marks are the means around their 10% and 90% points. Its count includes its share of the bonds, so a formally empty shell has one too.", "Energies are from the valence-band top, and states are counted down to −12 eV, or −17 for K 3p. A shell may have gaps between its marks, so its centre is a mean and needn't be a level. Weight in a distant band can pull a mark far out, and the centre too.", "The shares of the highest filled and the lowest empty state are means over any states that are degenerate with them. Those within 0.3 eV can differ, since a flatter band nearby can outweigh that state.", "The remaining notes are on the crystal's structure and ground state.", "The gap in r²SCAN is typically 20 to 30% too narrow, by our tests."], "caution": "Some of these results are doubtful; see the notes after them.", "structure": {"cell": {"a": 16.679, "b": 12.236, "c": 5.076, "beta": 100.49}, "sites": [["K", "4i", 0.0914, 0, 0.749], ["Al", "4e", 0.25, 0.25, 0], ["P", "8j", 0.0779, 0.2237, 0.1644], ["P", "8j", 0.1907, 0.3787, 0.4703], ["O", "4g", 0, 0.2862, 0], ["O", "4i", 0.3393, 0, 0.6005], ["O", "8j", 0.0546, 0.1224, 0.2854], ["O", "8j", 0.1073, 0.3155, 0.3885], ["O", "8j", 0.1405, 0.2168, 0.9858], ["O", "8j", 0.2198, 0.37, 0.7644], ["O", "8j", 0.2498, 0.3459, 0.2949]], "relaxed_in": "r²SCAN", "starting_structure": "a measured one from the Crystallography Open Database"}, "values": {"filled_shells": {"K 3p": {"electrons_per_atom": 6.0, "centre_eV": -10.42, "lower_mark_eV": -10.5, "upper_mark_eV": -10.3}, "Al 3p": {"electrons_per_atom": 0.8, "centre_eV": -5.78, "lower_mark_eV": -7.7, "upper_mark_eV": -3.0}, "P 3p": {"electrons_per_atom": 1.2, "centre_eV": -6.03, "lower_mark_eV": -10.4, "upper_mark_eV": -2.1}, "O 2p": {"electrons_per_atom": 5.0, "centre_eV": -3.26, "lower_mark_eV": -7.7, "upper_mark_eV": -0.7}}, "shares_within_0.3_eV_of_the_valence_band_top_percent": {"O 2p": 97, "P 3p": 1, "the rest": 2}, "shares_within_0.3_eV_of_the_conduction_band_bottom_percent": {"O 2p": 5, "P 3p": 3, "Al 3p": 2, "the rest": 90}, "shares_of_the_highest_filled_state_percent": {"O 2p": 97, "P 3p": 2, "the rest": 2}, "shares_of_the_lowest_empty_state_percent": {"O 2p": 4, "P 3p": 3, "the rest": 93}}, "ground_state": {"method": "r²SCAN", "program": "our DFT code", "energy_above_hull_meV_per_atom": 0, "magnetic_order": "none"}, "notes_on_the_results": {"notes": ["What a shell has below the lowest energy that is counted, as in the 2s bands of N, O and F, is left out, so its count can be short. That limit may run through a band here, so the marks and centres of P 3p may depend on it.", "The highest energy at which K 3p holds most of the states is −10.30 eV, and the next band begins 0.05 eV above that.", "The rest of the states lies in shells that aren't named, such as most elements' outer s, or in no orbital, as between the atoms. At the conduction-band bottom it is so large that the named shells are a poor description. Most metals' empty p shells aren't projected on, so their neighbours' counts and shares take in part of that weight."]}, "run_times": {"this_property": ["Our DFT code, r²SCAN single point with density of states (36 atoms, 45 k-points, 396-point k-mesh for the density of states): 54 s on 16 vCPUs (AMD EPYC)."]}}